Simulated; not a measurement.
{"title": "A matched pair for the selective deposition of Mo: MoOF₄, with no inhibitor, on Ru(0001) and on SiO₂", "precursor": "MoOF₄ [tetrafluorooxomolybdenum]", "co-reactant": "H₂ [hydrogen]", "series": ["Selective deposition: MoOF₄ [tetrafluorooxomolybdenum], with no inhibitor, on two surfaces. The first is each member in turn, and the second is amorphous SiO₂ with 4.1 OH per nm²", "Selective deposition: each precursor, with no inhibitor, on two surfaces. The first is bare Ru(0001), and the second is amorphous SiO₂ with 4.1 OH per nm²"], "method": "Plane-wave PAW DFT, on periodic slabs. Learned potentials quenched any glass and proposed the poses and paths, and r²SCAN+rVV10 refined the lowest, so it gives the structures, bond lengths and charges. The other functionals' energies are single points on those structures, with hybrids only where the slab has a gap. A lower pose or path may exist, and only a few sorts of first reaction were searched.", "known_errors": "Such calculations failed our test of whether they predict a measured selectivity. A kinetic rule, which we fixed beforehand, turned their energies into a call of growth on one surface, on the other, or with no selectivity. It was right for 22 of 50 published cases (44%), where always saying “no selectivity” is right for 25. Of the 25 selective cases it got 6 and had 3 backwards, and it called 9 of the other 25 selective. Where all the functionals agreed it was right for 19 of 38. On 24 further cases it got 11, as does that same guess. This tests the slabs, the energies and that rule together, and says nothing of any one energy's accuracy. The simpler comparisons of rates that are given here weren't tested themselves, and neither they nor the methods' agreement should be read as a forecast of whether or where a film grows. Each surface is one small, ideal patch, which is taken to stay as it is. A rate is that of the most reactive site that was found, however scarce, so a face with few such sites can seem as reactive as one with many. Steps, grain boundaries, dirt, later reactions, the precursor's decomposition in the gas and the growth of nuclei are left out, so a ratio of first steps' rates isn't a film's selectivity. This method's transition states missed our check against measurements: r²SCAN+rVV10 put 18 of 19, mostly of small molecules on silicon and metals, lower against the gas than experiments do, and was off by 0.38 eV on average (76% of their mean size, or 3.7 decades in a rate at 250 °C), and rev-vdW-DF2 by 0.30 eV (59%). A second check judged r²SCAN+rVV10's mean errors by pass marks that we fixed beforehand. Its measurements are mostly of small molecules, and its desorptions mostly of weakly bound ones, near 200 K. The 55 free-energy barriers to desorption from metals were 22% off, mostly too high, which passes, but is no better than guessing one value for all (rev-vdW-DF2 was 30% off, mostly too low, and misses). Without Au and Ag r²SCAN+rVV10's error is 32%, which would miss. The 31 on bare oxides and graphite were 18% off, which passes (rev-vdW-DF2 was 29% off, and misses). The 20 prefactors of desorption were 1.5 decades off, mostly too high, which only just passes, but is no better than guessing one value for all. The 16 free-energy barriers to a first reaction on metals were 26% off, mostly too low, which misses (rev-vdW-DF2 was 26% off, mostly too low, and misses). The 14 free-energy barriers to a layer's decomposition on metals were 51% off, mostly too high, which misses, and is no better than guessing one value for all (rev-vdW-DF2 was 50% off, and misses). The worst was four times too high, in a perfect layer that left its fragments no free site, and 3 more layers gave no value. The 10 chances that a precursor reacts at a collision were 4.2 decades off, too high in 8, which misses, and is no better than guessing one value for all (rev-vdW-DF2 was 4.0 decades off, too high in 8, and misses). About half of those references are our estimates from the dose that saturates a face, whereas the calculation is for its best site. The 12 chances that H₂ or CH₄ reacts at a collision with a metal were 1.6 decades off, too high in 12, which passes (rev-vdW-DF2 was 1.0 decades off, too high in 10, and passes). The 43 full layers' densities were 27% off, which misses. On metals the outcome was right for 42 of 43 molecules that react on heating, and 18 of 27 that leave whole, which misses. Another 5 of its slowest cases hadn't ended. No rate was checked for a precursor of Mo, Ru or Hf, on a native oxide, or for any precursor on a layer. The SiO₂ slab isn't in its lowest form. The values here count from the slab as it was prepared, unless they say otherwise.", "definitions": "Energies are electronic ones, in eV, with no zero-point term. A binding energy, a top and a reaction energy count from the surface and the molecule apart, and are negative where they lie lower. A reaction's top is its highest saddle, or what stands in for one, and its products may lie higher still. Its barrier is that top above the whole molecule's bound state, as it's given. No barrier was searched between that state and the gas or a path's start, so the desorption barrier is taken as the binding's size. A reaction's values are those of the site where its path was followed, and its product may lie lower at another. A table of the fastest reaction's rates takes each method's own fastest at each temperature. A star marks what is bound to the surface, and ·H a molecule or ligand that has taken up a hydrogen.", "rates": {"about": "Rates are by transition-state theory, from each named method's energies on r²SCAN+rVV10's structures, with a value for each temperature. The spread is the range of the methods' logarithms. rev-vdW-DF2 and optB88-vdW are close kin, so their agreement shows little. Gases are ideal, with their translation, rigid rotation, symmetry number and spin. Calculated vibrations are r²SCAN+rVV10's harmonic ones, of the whole molecule and of the surface's light atoms that it engages. A small imaginary one counts as real, and any under 50 cm⁻¹ is raised to that. Estimated vibrations come from a rule of ours, which turns a gas's rigid motions into soft vibrations and is fitted to calculated ones, so their prefactors are only typical ones. On 919 calculated states, most of them outside that fit, it misses the free energy's thermal part by 12% on average (about 13-fold in a rate at 280 °C), and by far more with bulky ligands, so it's shifted to match a like calculated state where there is one. Where H₂ meets a precursor's fragment, the estimate for a top or an added product is instead the median of the like calculated ones, which misses those by 7% on average. Every site is taken to cover 0.2 nm², to match the calculated one, to ignore its neighbours and to trap each molecule that strikes it while it's empty. Desorption follows from that by detailed balance. “At once” marks a constant over kT/h, about 10¹³ s⁻¹, where this theory fails and no spread is given. A reaction's rate is how fast an unreacted site is converted for good, if that were its only reaction. A product can fall back until its by-product leaves, or until a further step uses it up, which is assumed to take a second. Only the time that a site spends unreacted is counted, so a rate can exceed that step's. An H atom that splits off an arriving molecule on a metal is assumed not to return. The rate includes the wait for a molecule, so it can't exceed the collisions, and methods that all reach that limit may still differ on the barrier. Tunnelling, other conformers and a weakly bound molecule's free gliding are left out, so the spread isn't the whole error. These are single steps on an ideal face, and not rates of growth.", "celsius": [250, 400, 550], "pressures_Pa": {"co-reactant": 100}}, "surfaces": {"Ru(0001)": {"is": "bare Ru(0001)", "work_function_eV": {"r²SCAN+rVV10": 5.15}}, "SiO₂": {"is": "amorphous SiO₂ with 4.1 OH per nm²", "note": "This is one patch of 1.5 nm² of one glass, whose sites differ from each other and from other patches'. It has strained small rings, and hollows about 5 Å deep.", "slab's_band_edges_from_the_vacuum_eV": {"r²SCAN+rVV10": {"highest_filled": -8.15, "lowest_empty": -1.93}, "HSE06-D3(BJ)": {"highest_filled": -9.09, "lowest_empty": -1.75}}}}, "precursor_on_the_clean_surfaces": {"Ru(0001)": {"cell": "1.01 nm², 64 atoms before the gas, 3×3 k-points and 570 eV", "doubts": ["Some of these results are doubtful; see the notes after them."], "whole_molecule": {"held_by": "3 bonds between its Mo and the face's Ru, 3 bonds between its F and the face's Ru and 1 bond between its O and the face's Ru", "shortest_distances_Å": {"its Mo to the face's Ru": 2.58, "its F to the face's Ru": 2.06, "its O to the face's Ru": 2.11}, "its_most_stretched_bond": "Mo–F, by 20%", "bader_charge_of_the_bound_molecule_e": -1.13, "binding_energy_eV": {"r²SCAN+rVV10": -2.47, "rev-vdW-DF2": -1.83, "optB88-vdW": -1.89, "spread": "0.64 eV (26%)"}, "vibrations": "calculated", "desorption": {"log10_prefactor_per_second_at_400_C": 17.3, "log10_rate_constant_per_second": {"r²SCAN+rVV10": [-5.4, -0.3, 2.9], "rev-vdW-DF2": [0.8, 4.5, 6.8], "optB88-vdW": [0.2, 4.0, 6.4], "spread": [6.2, 4.8, 3.9]}}}, "fastest_reaction_by_r²SCAN+rVV10_at_400_C": {"equation": "MoOF₄ → MoF₄* + O*", "doubts": ["Some of these results are doubtful; see the notes after them."], "sort": "scission of its Mo–O bond", "lengths_at_its_top_Å": {"Mo–O, parting": 2.13}, "bader_charge_of_the_gas's_atoms_at_its_end_e": -1.34, "reaction_energy_eV": {"r²SCAN+rVV10": -2.82, "rev-vdW-DF2": -2.18, "optB88-vdW": -2.26, "spread": "0.64 eV (23%)"}, "vibrations": "calculated and estimated", "log10_prefactor_per_second_at_400_C": 12.8, "notes_on_the_results": {"doubts": ["By r²SCAN+rVV10 at 400 °C its product mostly falls back, so its rate rests on the assumed further step, and would be higher if that is quicker, as when its parts move apart on the metal or one of them desorbs.", "Its top has no imaginary vibration among the atoms that were moved, so it's very flat, or needs more of the face to move.", "A path with a saddle 0.15 eV lower was passed over, for its poorer product or its other stages.", "Its reaction energy is that of a lower form of the product, to which no way was calculated."]}}, "other_reactions": [{"equation": "MoOF₄ → MoOF₃* + F*", "doubts": ["Some of these results are doubtful; see the notes after them."], "r²SCAN+rVV10": {"reaction_energy_eV": -2.63}, "notes_on_the_results": {"doubts": ["At 400 °C its product mostly falls back.", "One of its bonds parts where no saddle was located, so its saddle is that of another stage."]}}], "notes_on_the_results": {"doubts": ["The bound molecule has a bond far longer than in the gas (Mo–F, by 20%), so it's only loosely called whole."]}}, "SiO₂": {"cell": "1.45 nm², 101 atoms before the gas, 1×1 k-points and 570 eV", "whole_molecule": {"held_by": "1 bond between its Mo and the face's O and 1 hydrogen bond between its F and the face's H", "shortest_distances_Å": {"its Mo to the face's O": 2.35, "its F to the face's H": 1.87}, "its_most_stretched_bond": "Mo–F, by 3%", "bader_charge_of_the_bound_molecule_e": -0.07, "binding_energy_eV": {"r²SCAN+rVV10": -1.06, "rev-vdW-DF2": -0.86, "optB88-vdW": -0.98, "HSE06-D3(BJ)": -0.99, "ωB97M-V": -1.02, "spread": "0.20 eV (19%)"}, "vibrations": "calculated", "desorption": {"log10_prefactor_per_second_at_400_C": 17.1, "log10_rate_constant_per_second": {"r²SCAN+rVV10": [8.1, 10.2, 11.4], "rev-vdW-DF2": [10.1, 11.7, 12.7], "optB88-vdW": [8.9, 10.7, 11.9], "HSE06-D3(BJ)": [8.8, 10.7, 11.8], "ωB97M-V": [8.5, 10.4, 11.6], "spread": [2.0, 1.5, 1.3]}}}, "fastest_reaction_by_r²SCAN+rVV10_at_400_C": {"equation": "O–H* + MoOF₄ → O–MoOF₃* + HF", "sort": "exchange of its F with the face's O–H", "lengths_at_its_top_Å": {"O–H, parting": 1.03, "H–F, forming": 1.41, "Mo–O, forming": 2.06}, "reaction_energy_with_the_by_product_in_the_gas_eV": {"r²SCAN+rVV10": -0.51, "rev-vdW-DF2": -0.34, "optB88-vdW": -0.46, "HSE06-D3(BJ)": -0.55, "ωB97M-V": -0.55, "spread": "0.21 eV (41%)"}, "desorption_barrier_of_the_by_product_eV": {"r²SCAN+rVV10": 0.29, "rev-vdW-DF2": 0.25, "optB88-vdW": 0.25, "HSE06-D3(BJ)": 0.2, "ωB97M-V": 0.18, "spread": "0.11 eV (38%)"}, "vibrations": "calculated", "log10_prefactor_per_second_at_400_C": 12.5}, "other_reactions": [{"equation": "O–H* + MoOF₄ → O–MoF₄(OH)*", "r²SCAN+rVV10": {"reaction_energy_eV": -0.4}, "notes_on_the_results": {"doubts": ["At 400 °C its product mostly falls back."]}}, {"equation": "MoOF₄ → MoOF₃* + F*, opening one of the face's Si–O bonds", "r²SCAN+rVV10": {"reaction_energy_eV": -1.48}, "notes_on_the_results": {"doubts": ["At 400 °C its product mostly falls back."]}}]}}, "co_reactant_on_the_clean_surface": {"Ru(0001)": {"cell": "1.01 nm², 64 atoms before the gas, 3×3 k-points and 510 eV", "doubts": ["Some of these results are doubtful; see the notes after them."], "whole_molecule": {"held_by": "2 bonds between its H and the face's Ru", "shortest_distances_Å": {"its H to the face's Ru": 1.7}, "its_most_stretched_bond": "H–H, by 28%", "bader_charge_of_the_bound_molecule_e": -0.07, "binding_energy_eV": {"r²SCAN+rVV10": -0.68, "rev-vdW-DF2": -0.51, "optB88-vdW": -0.43, "spread": "0.25 eV (37%)"}, "vibrations": "calculated", "desorption": {"log10_prefactor_per_second_at_400_C": 14.5, "log10_rate_constant_per_second": {"r²SCAN+rVV10": [8.5, 9.9, 10.7], "rev-vdW-DF2": [10.2, 11.2, 11.8], "optB88-vdW": [11.0, 11.8, 12.3], "spread": [2.5, 1.9, 1.6]}}}, "fastest_reaction_by_r²SCAN+rVV10_at_400_C": {"equation": "H₂ → H* + H*", "doubts": ["Some of these results are doubtful; see the notes after them."], "sort": "scission of its H–H bond", "lengths_at_its_top_Å": {"H–H, parting": 1.17}, "bader_charge_of_the_gas's_atoms_at_its_end_e": -0.56, "barrier_eV": {"r²SCAN+rVV10": 0.02, "rev-vdW-DF2": 0.03, "optB88-vdW": 0.04, "spread": "0.02 eV"}, "top_eV": {"r²SCAN+rVV10": -0.66, "rev-vdW-DF2": -0.48, "optB88-vdW": -0.38, "spread": "0.28 eV (42%)"}, "reaction_energy_eV": {"r²SCAN+rVV10": -1.38, "rev-vdW-DF2": -1.17, "optB88-vdW": -1.04, "spread": "0.34 eV (25%)"}, "vibrations": "calculated", "notes_on_the_results": {"doubts": ["By r²SCAN+rVV10 at 400 °C its H could return within a second, so its rate holds only if that H is carried off."]}}, "log10_rate_of_the_fastest_reaction_per_site_per_second": {"r²SCAN+rVV10": [6.2, 6.2, 6.1], "rev-vdW-DF2": [6.2, 6.2, 6.1], "optB88-vdW": [6.2, 6.1, 6.1], "spread": [0.0, 0.1, 0.0]}, "notes_on_the_results": {"doubts": ["The bound molecule has a bond far longer than in the gas (H–H, by 28%), so it's only loosely called whole."]}}}, "co_reactant_on_what_the_precursor_leaves_at_250_C": {"SiO₂": {"cell": "1.45 nm², 105 atoms before the gas, 1×1 k-points and 570 eV", "whole_molecule": {"held_by": "no bond or hydrogen bond, going by distances", "shortest_distances_Å": {"its H to the face's Si": 3.41}, "bader_charge_of_the_bound_molecule_e": 0.0, "binding_energy_eV": {"r²SCAN+rVV10": -0.09, "rev-vdW-DF2": -0.11, "optB88-vdW": -0.15, "HSE06-D3(BJ)": -0.12, "ωB97M-V": -0.11, "spread": "0.06 eV"}, "vibrations": "calculated", "desorption": {"log10_prefactor_per_second_at_400_C": 12.0, "log10_rate_constant_per_second": {"r²SCAN+rVV10": [12.2, 12.2, 12.1], "rev-vdW-DF2": [12.1, 12.1, 12.0], "optB88-vdW": [11.6, 11.7, 11.8], "HSE06-D3(BJ)": [11.9, 12.0, 12.0], "ωB97M-V": [12.0, 12.1, 12.0], "spread": [0.6, 0.3]}}}, "fastest_reaction_by_r²SCAN+rVV10_at_400_C": {"equation": "MoOF₃* + H₂ → MoHOF₂* + HF", "sort": "transfer of its hydrogen to the fragment's F", "lengths_at_its_top_Å": {"H–H, parting": 0.94, "H–F, forming": 1.21, "Mo–H, forming": 1.88}, "barrier_eV": {"r²SCAN+rVV10": 1.71, "rev-vdW-DF2": 1.74, "optB88-vdW": 1.83, "HSE06-D3(BJ)": 1.79, "ωB97M-V": 1.84, "spread": "0.13 eV (8%)"}, "top_eV": {"r²SCAN+rVV10": 1.61, "rev-vdW-DF2": 1.63, "optB88-vdW": 1.68, "HSE06-D3(BJ)": 1.67, "ωB97M-V": 1.73, "spread": "0.12 eV (7%)"}, "reaction_energy_with_the_by_product_in_the_gas_eV": {"r²SCAN+rVV10": 1.4, "rev-vdW-DF2": 1.32, "optB88-vdW": 1.38, "HSE06-D3(BJ)": 1.09, "ωB97M-V": 1.11, "spread": "0.31 eV (22%)"}, "desorption_barrier_of_the_by_product_eV": {"r²SCAN+rVV10": 0.21, "rev-vdW-DF2": 0.08, "optB88-vdW": 0.09, "HSE06-D3(BJ)": 0.02, "ωB97M-V": 0.12, "spread": "0.19 eV (90%)"}, "vibrations": "calculated", "log10_prefactor_per_second_at_400_C": 9.5}, "log10_rate_of_the_fastest_reaction_per_site_per_second": {"r²SCAN+rVV10": [-12.6, -9.1, -6.8], "rev-vdW-DF2": [-12.8, -9.2, -6.9], "optB88-vdW": [-13.3, -9.6, -7.2], "HSE06-D3(BJ)": [-13.2, -9.5, -7.2], "ωB97M-V": [-13.8, -9.9, -7.5], "spread": [1.2, 0.8, 0.7]}, "other_reactions": [{"equation": "MoOF₃* + H₂ → MoHF₃(OH)*", "r²SCAN+rVV10": {"top_eV": 2.19, "reaction_energy_eV": 1.19}, "notes_on_the_results": {"doubts": ["At 400 °C its product mostly falls back."]}}]}}, "comparison": {"about": "These are calculated steps on ideal slabs, and no forecast of whether or where a film grows, even where the methods agree. A rule that we built on such steps called 22 of 50 published cases of selective deposition rightly (44%), where always saying “no selectivity” gets 25. What follows comes from the same states as the rates above. The precursor's uptake is how often an empty site gains it for at least a second. Where the bound molecule stays that long, every collision is assumed to count, less any that a calculated saddle before that state turns back. Otherwise it's the collisions times the chance of its likeliest reaction that leaves its central atom there. It has a range where a product can fall back or carry that atom off, or where the whole molecule, if it ignored its neighbours, would fill most sites but leaves within a second, as the further step that uses that state up takes a second or no time. Where r²SCAN+rVV10 has a by-product leave within that second, its calculated exit is the further step, and gives no range.", "log10_of_the_precursor's_uptake_on_Ru(0001)_over_that_on_SiO₂": {"r²SCAN+rVV10": [0.0], "rev-vdW-DF2": [0.7, "-0.1 to 1.5", "-2.4 to 2.1"], "optB88-vdW": [0.1, "-0.3 to 0.8", "-2.5 to 1.5"]}, "at_400_C": "By r²SCAN+rVV10, on Ru(0001) the precursor binds by 2.5 eV and stays, and is assumed to be taken up at every collision, which is an upper limit, as any barrier on its way in is left out. On Ru(0001) its bound state already has a bond far longer than in the gas, and so is partly reacted. On SiO₂ the precursor is taken up by reacting (O–H* + MoOF₄ → O–MoOF₃* + HF), at about 10^4 s⁻¹. Its calculated uptake is within tenfold on the two by r²SCAN+rVV10 and optB88-vdW, but left undecided between the two by rev-vdW-DF2. It's over 1 s⁻¹ on both by all 3 methods."}}